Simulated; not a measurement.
{"formula": "Zr2Ti2N3", "space_group": "C2/m", "property": "plasma frequency and Fermi velocity", "method": {"name": "r²SCAN", "program": "The DFT code and BoltzTraP2 26.3.1", "known_error": "In our tests on 28 metals, its plasma frequencies missed the measured ones by 13% in the median and were mostly too high, most of all in the magnets Fe and FeSn, at 1.7 and 2.6 times the measured."}, "notes": ["BoltzTraP2 interpolated the bands from 704 irreducible k-points. The sums over the Fermi surface are at 300 K, without spin–orbit coupling. The plasma frequency is Drude's, unscreened. All electrons are taken to have one mean free path λ, which isn't calculated. Correlations that make electrons heavier are left out."], "structure": {"cell": {"a": 10.708, "b": 3.157, "c": 5.309, "beta": 106.19}, "sites": [["Zr", "4i", 0.3843, 0, 0.1552], ["Ti", "4i", 0.1437, 0, 0.3518], ["N", "2a", 0, 0, 0], ["N", "4i", 0.2485, 0, 0.7461]], "relaxed_in": "r²SCAN", "starting_structure": "a calculated one from the Alexandria database"}, "values": {"plasma_frequency_eV": 3.64, "rms_fermi_velocity_1e5_m_per_s": 3.68, "resistivity_times_mean_free_path_1e-16_ohm_m2": 14.9, "lowest_plasma_frequency_eV": 3.27, "highest_plasma_frequency_eV": 4.04, "resistivity_times_mean_free_path_along_best_axis_1e-16_ohm_m2": 12.0, "resistivity_times_mean_free_path_along_worst_axis_1e-16_ohm_m2": 18.3}, "ground_state": {"method": "r²SCAN", "program": "dft", "energy_above_hull_meV_per_atom": 0, "magnetic_order": "none"}, "notes_on_the_results": {"notes": ["The plasma frequency is 4.04 eV along b, 3.59 at 20° from the normal to the bc plane and 3.27 at 20° from c, with a root mean square of 3.64. On their own k-mesh, these sums have 0.46 states per eV and atom at the Fermi level.", "The resistivity times λ is 12.0 × 10⁻¹⁶ Ω m² along b, 15.6 at 4° from the normal to the bc plane and 18.3 at 4° from c, with a harmonic mean of 14.9."]}, "run_times": {"this_property": ["r²SCAN single point with band energies, 3 runs (7 atoms, 540 k-points): from 8 s (bands at 262 k-points) to 10 s (bands at 704 k-points) on 16 vCPUs, summing to 26 s.", "BoltzTraP2, band interpolation and Boltzmann transport, 2 runs (7 atoms, 3 bands): 4 s (262 irreducible k-points) and 5 s (704 irreducible k-points) on 4 vCPUs (AMD EPYC).", "Together these used 7.5 vCPU-minutes."]}}